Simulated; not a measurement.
{"fragment": "MoOCl2", "formula": "MoOCl2", "face": "Mo(111)", "about": "Part of a network of reactions for the thermal atomic layer deposition of Mo on itself. The slab was cut from the crystal at rev-vdW-DF2's lattice (a = 3.149 Å), and is 9.7 Å thick, with its lowest 50% of atoms held. In rev-vdW-DF2 its surface energy is 8% above that of the lowest face that was tried, (110). In rev-vdW-DF2's tests of this slab with Cl, CO and an adatom, a finer k-mesh than the energies' moved an energy of adsorption by up to 0.03 eV (1.5%), a wider cell (where the site was the same) by 0.010 eV (0.6%), and more held layers by 0.06 eV (3.7%), where the percentages are of those energies' mean size.", "method": "Plane-wave PAW DFT. rev-vdW-DF2 made the structures and vibrations, from starts that learned potentials proposed, and r²SCAN+rVV10, optB88-vdW and RPBE are single points on those structures. optB88-vdW is close kin to rev-vdW-DF2, so their agreement shows little, and RPBE has no dispersion, so it binds large fragments too weakly. A star marks what is adsorbed. Each fragment is alone in its cell on a clean face, where a film that grows is crowded and rough. Energies are electronic, with no zero-point energy unless they say so. The slab is Mo84, with its lowest 42 atoms held, in a cell of 1.20 nm² by 25 Å, with a dipole correction. Its k-mesh is 2×2 shifted for structures and 3×3 shifted for energies, which are extrapolated from a Gaussian smearing of 0.2 eV. Each energy had a search for lower electronic states. rev-vdW-DF2's also tested for a magnet, and the other methods have spin only where it found one. Free molecules and solids were relaxed in rev-vdW-DF2 too, in cells and meshes of their own, and each method has one cutoff for them and the slab. Atoms count as bonded within 1.22 times the sum of their covalent radii plus 0.1 Å, and hollows of different stacking aren't told apart. Wavenumbers are with the slab held still, so by the reduced mass the stretch of a bond to one of its atoms is too low, by up to about half where that atom is much the lighter.", "search": "The learned potential PET-MAD relaxed 112 starts, which were made by docking it at random sites. It then tried 64 changes to the lowest. Another learned potential relaxed 144 more starts. DFT relaxed 4 of the proposed structures.", "known_errors": ["Against 9 binding energies of H, O and small molecules on Ru, Rh and Ir, derived from measurements, the mean absolute error was 0.33 eV (29% of the mean size) in rev-vdW-DF2, 0.49 (43%) in r²SCAN+rVV10, 0.33 (29%) in optB88-vdW and 0.29 (25%) in RPBE. In rev-vdW-DF2, all of them were too strong. RPBE's error is mostly that of NH₃ and two alkanes, which it binds too weakly or not at all. In rev-vdW-DF2, 7 differences between them of over 0.2 eV (0.61 on average) were 25% off, and 100% had the right sign. So rev-vdW-DF2 missed our pass mark (0.2 eV and 25%, with differences under 50% off and 85% right in sign). Trends between faces are barely tested. No measured case had a halogen, a precursor or a large ligand, or was on Mo or a compound.", "In all 26 whole reactions that were checked against tabulated enthalpies (of metal halides, carbonyls and RuO₄), all four methods put the way from the gaseous precursor to the film too far uphill, by a mean 1.6 to 1.9 eV a molecule (47% to 57% of the mean size). Their spread doesn't show this error, and how it's shared among the steps is unknown.", "A random 75 early fragments were searched again, about three times as hard and from another seed. In rev-vdW-DF2 that found a state over 0.1 eV lower (3% of a mean formation energy) in 6 of them, by at most 0.8 eV. The larger ones among them had had about 50 to 65 starts on PET-MAD, where later ones have 112."], "first_starts_that_became_something_else_on_PET-MAD": {"MoOCl* + Cl*": 37, "MoO* + 2 Cl*": 9}, "adsorption_energy_eV": {"reaction": "MoOCl2(g) → MoOCl2*", "unpaired_electrons_in_the_gas": 2, "rev-vdW-DF2": -6.58, "r²SCAN+rVV10": -6.89, "optB88-vdW": -6.46, "RPBE": -4.98, "range": "1.91 eV, 31% of their mean size (0.43 eV without RPBE)", "signs": "agree"}, "formation_energy_eV": {"reaction": "Mo(solid) + 2 HCl(g) + H2O(g) → MoOCl2* + 2 H2(g)", "rev-vdW-DF2": -5.5, "r²SCAN+rVV10": -5.93, "optB88-vdW": -5.69, "RPBE": -4.4, "range": "1.53 eV, 28% of their mean size (0.43 eV without RPBE)", "signs": "agree"}, "desorption": {"about": "Whole, by detailed balance with an ideal gas, assuming that every collision sticks with no barrier, on 15 sites a nm². It may react sooner. The adsorbate's atoms vibrate harmonically on a rigid slab, with imaginary modes and those under 50 cm⁻¹ raised to that, which understates the entropy of what is loosely bound.", "°C": [200, 300, 400], "rev-vdW-DF2_zero_point_change_on_adsorbing_eV": 0.04, "free_energy_of_adsorption_at_10_Pa_eV": {"rev-vdW-DF2": [-5.07, -4.77, -4.47], "r²SCAN+rVV10": [-5.38, -5.08, -4.78], "optB88-vdW": [-4.95, -4.65, -4.35], "RPBE": [-3.47, -3.17, -2.87]}, "log10_rate_constant_per_s": {"rev-vdW-DF2": [-50.2, -38.2, -29.7], "r²SCAN+rVV10": [-53.5, -40.9, -32.1], "optB88-vdW": [-49.0, -37.1, -28.9], "RPBE": [-33.2, -24.1, -17.8], "range": [20.3, 16.8, 14.3], "range_without_RPBE": [4.5, 3.8, 3.2]}}, "in_rev-vdW-DF2": {"bonded": "Mo to 7 Mo; Cl to 1 Mo (×2); O to 2 Mo", "bonds_to_the_slab_Å": {"Mo1–Mo(s)": [2.56, 2.71, 2.82, 2.84, 3.03, 3.09, 3.2], "Cl2–Mo(s)": [2.44], "Cl3–Mo(s)": [2.4], "O4–Mo(s)": [2.03, 2.09]}, "own_bonds_Å": {"Mo1–Cl2": 2.45, "Mo1–Cl3": 2.56, "Mo1–O4": 1.98}, "bader_charge_e": -1.43, "bader_charges_e": {"Mo1": 0.77, "Cl2": -0.58, "Cl3": -0.56, "O4": -1.06}, "work_function_eV": {"clean": 4.27, "with_it": 4.67}, "d_band_centre_of_the_bonded_atoms_when_clean_eV": -0.17, "largest_move_of_a_slab_atom_Å": 0.2, "wavenumbers_cm-1": "57 79 111 120 169 172 203 276 293 329 446 510", "poses_and_their_eV_above_it_on_the_structures_mesh": [["Mo to 7 Mo; Cl to 1 Mo (×2); O to 2 Mo", 0.0], ["Mo to 7 Mo; Cl to 1 Mo; Cl to 2 Mo; O to 2 Mo", 0.09], ["Mo to 7 Mo; Cl to 1 Mo (×2); O to 1 Mo", 0.15], ["Mo to 7 Mo; Cl to 1 Mo; Cl to 2 Mo; O to 1 Mo", 0.22]], "structure_Å": "Mo1 0.00 0.00 1.06; Cl2 -0.54 1.93 2.47; Cl3 2.08 -0.38 2.51; O4 -0.21 -1.96 1.21; Mo(s) -0.09 0.05 -1.51; Mo(s) -2.64 0.54 -0.67; Mo(s) 0.76 -2.43 -0.59; Mo(s) 1.59 1.98 -0.71; Mo(s) -0.97 2.49 0.14; Mo(s) 2.52 -0.37 0.15; Mo(s) -1.87 -1.89 0.05"}, "run_times": ["a search for a fragment's poses with the learned potential PET-MAD (88 atoms): 600 s on 16 vCPUs (Intel Xeon).", "relaxations with a learned potential, and not DFT (88 atoms): 22 s on one shared H100.", "rev-vdW-DF2 relaxation of a slab, 5 runs (84 to 88 atoms): 71 to 228 s each on 16 vCPUs (AMD EPYC, Intel Xeon).", "rev-vdW-DF2 single point on a slab, with a search for lower electronic states, 4 runs (84 to 88 atoms): 55 to 1,303 s each on 16 vCPUs (AMD EPYC, Intel Xeon).", "r²SCAN+rVV10 single point on a slab, with a search for lower electronic states, 2 runs (84 to 88 atoms): 183 to 768 s each on 16 vCPUs (AMD EPYC, Intel Xeon).", "optB88-vdW single point on a slab, with a search for lower electronic states, 2 runs (84 to 88 atoms): 69 to 81 s each on 16 vCPUs (AMD EPYC, Intel Xeon).", "RPBE single point on a slab, with a search for lower electronic states, 2 runs (84 to 88 atoms): 68 to 168 s each on 16 vCPUs (AMD EPYC, Intel Xeon).", "rev-vdW-DF2 force constants of an adsorbate by finite differences in the DFT code (88 atoms): 366 s on 16 vCPUs (AMD EPYC)."]}